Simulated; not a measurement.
{"formula": "LiRuF4", "space_group": "P2_1/c", "property": "orbital make-up of the electronic states", "method": {"name": "r²SCAN, with Löwdin's projections of the states", "program": "our DFT code", "known_error": "In our tests on 61 crystals, our DFT code and VASP agreed within 0.05 eV on a centre and 1 point on a share nine times in ten, but another choice of orbitals often changes a share by 10 to 60% of itself, and typically moves a centre by 0.1 eV, or by 0.3 for an early metal's d and 0.7 for a metal's p."}, "notes": ["Our DFT code projects the states on free atoms' orbitals, made orthogonal by Löwdin's method, and our own script averages over energy, so counts and shares are approximate.", "A shell's centre is the mean energy of the middle 80% of its filled states, over all its element's atoms, and its marks are the means around their 10% and 90% points. Its count includes its share of the bonds, so a formally empty shell has one too.", "What a shell has below the lowest energy that is counted, as in the 2s bands of N, O and F, is left out, so its count can be short.", "Energies are from the valence-band top, and states are counted down to −12 eV. A shell may have gaps between its marks, so its centre is a mean and needn't be a level. Weight in a distant band can pull a mark far out, and the centre too.", "The shares of the highest filled and the lowest empty state are means over any states that are degenerate with them. Those within 0.3 eV can differ, since a flatter band nearby can outweigh that state.", "The rest of the states lies in shells that aren't named, such as most elements' outer s, or in no orbital, as between the atoms. Most metals' empty p shells aren't projected on, so their neighbours' counts and shares take in part of that weight.", "The remaining notes are on the crystal's structure and ground state.", "r²SCAN can choose the wrong magnetic order, or give one to a crystal that really has none."], "caution": "The crystal's structure or ground state is in some doubt; see the notes after the results.", "values": {"filled_shells": {"Ru 4d": {"electrons_per_atom": 6.0, "centre_eV": -2.2, "lower_mark_eV": -7.3, "upper_mark_eV": -0.1}, "F 2p": {"electrons_per_atom": 5.6, "centre_eV": -5.39, "lower_mark_eV": -7.4, "upper_mark_eV": -3.5}}, "shares_within_0.3_eV_of_the_valence_band_top_percent": {"Ru 4d": 82, "F 2p": 17, "the rest": 2}, "shares_within_0.3_eV_of_the_conduction_band_bottom_percent": {"Ru 4d": 82, "F 2p": 17, "the rest": 1}, "shares_of_the_highest_filled_state_percent": {"Ru 4d": 80, "F 2p": 18, "the rest": 1}, "shares_of_the_lowest_empty_state_percent": {"Ru 4d": 83, "F 2p": 16, "the rest": 1}, "other_spins_edge_below_the_valence_band_top_eV": 0.26, "other_spins_edge_above_the_conduction_band_bottom_eV": 0.58, "top_and_bottom_have_opposite_spins": false}, "structure": {"cell": {"a": 5.51, "b": 4.726, "c": 5.549, "beta": 112.4}, "sites": [["Li", "2a", 0, 0, 0], ["Ru", "2d", 0.5, 0, 0.5], ["F", "4e", 0.1521, 0.1788, 0.3573], ["F", "4e", 0.3592, 0.6784, 0.6365]], "relaxed_in": "r²SCAN", "starting_structure": "a calculated one from the Alexandria database"}, "ground_state": {"method": "r²SCAN", "program": "our DFT code", "energy_above_hull_meV_per_atom": 34, "magnetic_order": "ferromagnetic", "kind_of_order_is_decided_in_this_method": false}, "notes_on_the_results": {"notes": ["The remaining notes are on the crystal's structure and ground state.", "The magnetic order is undecided, since the lowest states are too close to rank with confidence.", "Without a U, the gap in r²SCAN of a compound with moments on an open d shell can be several times too narrow.", "The ground state leaves out spin–orbit coupling, which is strong on Ru, and can change or remove the moments, and with them the order and any gap."]}, "run_times": {"this_property": ["Our DFT code, r²SCAN single point with density of states (12 atoms, 6×6×6 k-mesh, 1,452-point k-mesh for the density of states, spin-polarised): 40 s on 16 vCPUs (Intel Xeon)."]}}